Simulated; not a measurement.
{"formula": "K2MgMo2O8·2H2O", "space_group": "P-1", "property": "band gap under pressure", "method": {"name": "r²SCAN, from cells of slightly less and more volume with the shape and atoms relaxed, at 0 K", "program": "dft", "known_error": "In our tests of r²SCAN on nine mostly stiff crystals without moments, the gap's dE/d ln V was on average 1.0 eV from the measured one and its dE/dP 7 meV per GPa, though a soft crystal's error per GPa can be many times that."}, "notes": ["The remaining notes are on the crystal's structure and ground state.", "In a wide-gap oxide of Ti, V, Nb, Ta, Mo or W, the gap in r²SCAN is typically 0 to 15% below the measured edge of absorption, by our tests."], "caution": "Some of these results are doubtful; see the notes after them.", "structure": {"cell": {"a": 5.862, "b": 6.486, "c": 7.7, "alpha": 110.9, "beta": 96.28, "gamma": 109.25}, "sites": [["K", "2i", 0.3383, 0.7108, 0.2425], ["Mg", "1a", 0, 0, 0], ["Mo", "2i", 0.3281, 0.6634, 0.7619], ["O", "2i", 0.0515, 0.986, 0.2672], ["O", "2i", 0.1007, 0.7055, 0.8917], ["O", "2i", 0.2378, 0.3507, 0.6255], ["O", "2i", 0.3547, 0.8128, 0.613], ["O", "2i", 0.3783, 0.2318, 0.0722], ["H", "2i", 0.0745, 0.1317, 0.7041], ["H", "2i", 0.123, 0.1314, 0.389]], "relaxed_in": "r²SCAN", "starting_structure": "a calculated one from the Materials Project"}, "values": {"gap_slope_with_pressure_meV_per_GPa": 21.4, "gap_slope_with_log_volume_eV": -0.77, "least_direct_gap_slope_with_log_volume_eV": -0.75, "hydrostatic_bulk_modulus_GPa": 36.1}, "ground_state": {"method": "r²SCAN", "program": "dft", "energy_above_hull_meV_per_atom": 0, "band_gap_eV": 4.81, "magnetic_order": "none"}, "notes_on_the_results": {"notes": ["With 2% less and more volume (steps of 0.02 in ln V), and the shape and atoms relaxed, the pressure changes by +0.75 and −0.69 GPa, which is a bulk modulus of 36.1 GPa. Each 1% of volume changes a by 0.24%, b by 0.38% and c by 0.51%, and the angles too.", "The r²SCAN gap changes by +16 meV when squeezed and by −15 meV when stretched, so dE/d ln V is −0.77 eV and dE/dP is 21.4 meV per GPa.", "The least direct gap changes by +15 meV when squeezed and by −16 meV when stretched, so its dE/d ln V is −0.75 eV and its dE/dP is 20.8 meV per GPa.", "A slope of under 1 eV in the volume is within the method's error, so even its sign is unsure.", "The remaining notes are on the crystal's structure and ground state.", "Learned potentials relaxed some other structures of this formula and put them higher, and DFT didn't calculate them, so one may still be lower."]}, "run_times": {"this_property": ["r²SCAN relaxation in a fixed cell, 11 runs (19 atoms, 160 k-points): from 21 s (3 steps) to 57 s (5 steps) on 16 vCPUs, summing to 6.3 min.", "r²SCAN single point with band energies, 3 runs (19 atoms, 48 k-points, bands at 69 k-points): 9 s each on 16 vCPUs (AMD EPYC), summing to 27 s.", "Together these used 1.8 vCPU-hours."]}}